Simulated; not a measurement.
{"step": "acac* → CH3CCHC(CH3)O* + O*", "abbreviations": {"acac": "acetylacetonate, C5H7O2"}, "face": "CoSi₂(110)", "about": "Part of a network of reactions for the thermal atomic layer deposition of CoSi2 on itself. The slab was cut from the crystal at rev-vdW-DF2's lattice (a = 5.349 Å), and is 7.6 Å thick, with its lowest 60% of atoms held and Co and Si outermost. In rev-vdW-DF2 its surface energy is 16% above that of the lowest face that was tried, (111), at chemical potentials midway between those of the film's equilibria with its two neighbouring solids. In rev-vdW-DF2's tests of this slab with Cl, CO and an adatom, a finer k-mesh than the energies' moved an energy of adsorption by up to 0.03 eV (1.8%), a wider cell (where the site was the same) by 0.02 eV (1.3%), and more held layers by 0.03 eV (1.8%), where the percentages are of those energies' mean size.", "method": "Plane-wave PAW DFT in our DFT code. rev-vdW-DF2 made the structures and vibrations, from starts that learned potentials proposed, and r²SCAN+rVV10, optB88-vdW and RPBE are single points on those structures. optB88-vdW is close kin to rev-vdW-DF2, so their agreement shows little, and RPBE has no dispersion, so it binds large fragments too weakly. A star marks what is adsorbed. Each fragment is alone in its cell on a clean face, where a film that grows is crowded and rough. Energies are electronic, with no zero-point energy unless they say so. The slab is Co30Si60, with its lowest 54 atoms held, in a cell of 1.21 nm² by 25 Å, with a dipole correction. Its k-mesh is 2×2 shifted for structures and 3×3 shifted for energies, which are extrapolated from a Gaussian smearing of 0.2 eV. Each energy had a search for lower electronic states. rev-vdW-DF2's also tested for a magnet, and the other methods have spin only where it found one. Wavenumbers are with the slab held still, so by the reduced mass the stretch of a bond to one of its atoms is too low, by up to about half where that atom is much the lighter. Reactants and products are each at their lowest found, and apart, from runs that aren't among those timed here. Atoms count as bonded within 1.22 times the sum of their covalent radii plus 0.1 Å, and hollows of different stacking aren't told apart.", "search": "The learned potential PET-MAD began 18 scans and 40 guesses with the bonds half made, and refined the lowest, which it also tried at 24 other places. Another learned potential climbed from 32 copies of the lowest tops. DFT tried 2 of the lowest paths, and a lower one may exist. Moves between sites and conformers are taken to be faster than the step. One calculator jumped between all these structures, which is the likely cause of any warning on its trajectory's energy.", "known_errors": ["Against 15 barriers of small molecules on Ru, Rh, Ir and NiAl, derived from measurements (three are those of functionals that match molecular beams, one of them RPBE), the mean absolute error was 0.41 eV (46% of the mean size) in rev-vdW-DF2, 0.50 (55%) in r²SCAN+rVV10, 0.35 (39%) in optB88-vdW and 0.16 (18%) in RPBE. On average rev-vdW-DF2 put the 7 from the gas 0.56 eV (77%) too low, the 5 splittings on the surface 0.29 eV (31%) too low and the 3 recombinations 0.28 eV (22%) too high. In rev-vdW-DF2, 29 differences between them of over 0.2 eV (0.87 on average) were 58% off, and 86% had the right sign. So rev-vdW-DF2 missed our pass mark (0.2 eV and 25%, with differences under 50% off and 85% right in sign). RPBE met it. Trends between faces are barely tested. No measured case had a halogen, a precursor or a large ligand, or was on Mo or a silicide.", "A random 162 steps were searched again on PET-MAD alone, about three times as hard and from another seed. In rev-vdW-DF2 its top was over 0.1 eV lower (about 14% of a typical barrier) in 24, and that much higher in 11. Only 10 of the lower ones were converged saddles that lead to the products, and those were at most 0.5 eV lower.", "As a test of the program alone, VASP made r²SCAN+rVV10 single points on the same structures for 1099 steps of smaller fragments without spin. Its barriers differed from our DFT code's by a mean 0.004 eV (0.6% of their mean size), and by at most 0.03."], "outcome": "The top is a saddle that was converged on DFT's forces, with a negative curvature along its mode. DFT relaxations from its two sides gave the structures before and after it. Those could stop at 0.05 eV/Å, so either may be a shelf and no true minimum.", "top_above_the_reactants_eV": {"rev-vdW-DF2": 0.56, "r²SCAN+rVV10": 0.56, "optB88-vdW": 0.59, "RPBE": 0.67, "range": "0.11 eV, 18% of their mean size (0.03 eV without RPBE)"}, "reaction_energy_eV": {"rev-vdW-DF2": -1.22, "r²SCAN+rVV10": -1.37, "optB88-vdW": -1.24, "RPBE": -1.21, "range": "0.16 eV, 13% of their mean size (0.15 eV without RPBE)", "signs": "agree"}, "rates": {"about": "By transition-state theory, at kT/h over the highest in free energy of the top and the two sides, with no tunnelling, diffusion or count of equivalent paths. Where two fragments meet, a constant is per site, and is to be multiplied by both coverages. The adsorbate's atoms vibrate harmonically on a rigid slab, with imaginary modes and those under 50 cm⁻¹ raised to that, which understates the entropy of what is loosely bound.", "°C": [200, 300, 400], "forward": {"rev-vdW-DF2_zero_point_change_to_the_top_eV": -0.08, "rev-vdW-DF2_prefactor_over_the_top_at_300_°C_per_s": "5.6e+12", "log10_rate_constant_per_s": {"rev-vdW-DF2": [7.5, 8.5, 9.2], "r²SCAN+rVV10": [7.5, 8.5, 9.2], "optB88-vdW": [7.2, 8.2, 8.9], "RPBE": [6.4, 7.5, 8.4], "range": [1.1, 1.0, 0.8], "range_without_RPBE": [0.3, 0.3, 0.3]}}, "backward": {"rev-vdW-DF2_zero_point_change_to_the_top_eV": -0.05, "rev-vdW-DF2_prefactor_over_the_top_at_300_°C_per_s": "2.0e+12", "log10_rate_constant_per_s": {"rev-vdW-DF2": [-6.2, -2.9, -0.6], "r²SCAN+rVV10": [-7.9, -4.3, -1.8], "optB88-vdW": [-6.8, -3.4, -1.1], "RPBE": [-7.3, -3.9, -1.4], "range": [1.7, 1.4, 1.2], "range_without_RPBE": [1.7, 1.4, 1.2]}}}, "in_rev-vdW-DF2": {"apart": {"acac*": "C to 1 Si; O to 1 Si (×2); C to 1 Co (×2)", "CH3CCHC(CH3)O*": "C to 1 Co and 1 Si; C to 1 Co; O to 1 Si", "O*": "O to 2 Si"}, "along_the_path": {"before": {"eV_against_the_top_on_the_structures_mesh": -0.55, "parting_C9–O14_Å": 1.4, "bonded": "C to 1 Si; O to 1 Si (×2); C to 1 Co (×2)"}, "top": {"eV_against_the_top_on_the_structures_mesh": 0.0, "parting_C9–O14_Å": 1.78, "bonded": "C to 1 Si; O to 1 Si; C to 1 Co; C to 1 Co and 1 Si; O to 2 Si"}, "after": {"eV_against_the_top_on_the_structures_mesh": -1.13, "parting_C9–O14_Å": 2.77, "bonded": "C to 1 Si; O to 1 Si; C to 1 Co; C to 1 Co and 1 Si; O to 2 Si"}}, "at_the_top": {"bonds_to_the_slab_Å": {"C5–Si(s)": [1.94], "O6–Si(s)": [1.7], "C7–Co(s)": [2.17], "C9–Co(s)": [1.99], "C9–Si(s)": [2.2], "O14–Si(s)": [1.8, 1.81]}, "own_bonds_Å": {"C1–C5": 1.52, "C5–O6": 1.43, "C5–C7": 1.51, "C7–C9": 1.41, "C9–C10": 1.5, "C9–O14": 1.78}, "bader_charge_e": -2.72, "bader_charges_e": {"C1": 0.03, "C5": -0.06, "O6": -1.3, "C7": -0.12, "C9": -0.12, "C10": 0.06, "O14": -1.37}, "work_function_eV": {"clean": 5.09, "with_it": 4.48}, "d_band_centre_of_the_bonded_atoms_when_clean_eV": -1.17, "largest_move_of_a_slab_atom_Å": 0.37, "wavenumbers_cm-1": "384i 120 143 175 203 221 237 247 264 296 328 352 410 442 495 515 561 682 759 841 902 972 997 1031 1036 1084 1137 1241 1348 1349 1395 1409 1419 1419 1430 2920 2924 2987 2991 2992 3010 3014", "structure_Å": "C1 0.00 0.00 2.66; H2 0.28 1.01 2.31; H3 -1.09 -0.02 2.81; H4 0.50 -0.20 3.62; C5 0.43 -1.04 1.63; O6 1.84 -0.96 1.43; C7 -0.09 -2.41 1.97; H8 -0.82 -2.38 2.79; C9 0.34 -3.73 1.73; C10 0.20 -4.78 2.80; H11 -0.81 -4.71 3.23; H12 0.32 -5.80 2.40; H13 0.95 -4.62 3.59; O14 1.97 -4.15 1.16; Si(s) -0.48 -1.00 -0.08; Si(s) 2.39 -0.28 -0.03; Co(s) -0.89 -3.38 0.21; Si(s) 0.87 -4.78 -0.13; Si(s) 3.29 -3.74 0.00"}}, "run_times": ["a search for a fragment's poses with the learned potential PET-MAD (104 atoms): 932 s on 16 vCPUs (Intel Xeon).", "a search for a step's saddles with the learned potential PET-MAD (104 atoms): 606 s on 16 vCPUs (Intel Xeon).", "rev-vdW-DF2 search for a saddle and its ends in our DFT code, with the learned potential PET-MAD choosing the steps (104 atoms): 997 s on 16 vCPUs (Intel Xeon).", "rev-vdW-DF2 relaxation of a slab in our DFT code (90 atoms): 25 s on 16 vCPUs (AMD EPYC).", "rev-vdW-DF2 single point on a slab in our DFT code, with a search for lower electronic states, 3 runs (90 to 104 atoms): 59 to 470 s each on 16 vCPUs (AMD EPYC, Intel Xeon).", "r²SCAN+rVV10 single point on a slab in our DFT code, with a search for lower electronic states, 2 runs (90 to 104 atoms): 132 to 209 s each on 16 vCPUs (AMD EPYC).", "optB88-vdW single point on a slab in our DFT code, with a search for lower electronic states, 2 runs (90 to 104 atoms): 79 to 154 s each on 16 vCPUs (AMD EPYC, Intel Xeon).", "RPBE single point on a slab in our DFT code, with a search for lower electronic states, 2 runs (90 to 104 atoms): 38 to 46 s each on 16 vCPUs (AMD EPYC).", "searches for saddles and their ends with a learned potential, and not DFT (104 atoms): 24 s on one shared H100.", "rev-vdW-DF2 force constants of an adsorbate by finite differences in our DFT code, 3 runs (104 atoms): 415 to 1,170 s each on 16 vCPUs (AMD EPYC, Intel Xeon)."]}